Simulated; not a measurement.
{"formula": "SrWON2", "space_group": "P1", "property": "piezoelectric response", "method": {"name": "r²SCAN, from the Berry phases and stresses of strained cells, the Born charges and the vibrations at Γ, at 0 K", "program": "dft", "known_error": "In our tests of r²SCAN on three crystals like wurtzite, d₃₃ was 2 to 20% from the measured one, and a soft crystal's coefficients, or those whose electrons' and atoms' parts largely cancel, can be much further off."}, "notes": ["The coefficients are the independent ones of one domain, in Voigt's notation, with x along a and y in the plane of a and b. e is for a held strain, and d for a free crystal. Both change sign in the inverted crystal.", "The values leave out spin–orbit coupling."], "structure": {"cell": {"a": 5.613, "b": 5.664, "c": 9.802, "alpha": 74.53, "beta": 73.71, "gamma": 60.72}, "sites": [["Sr", "1a", 0, 0, 0], ["Sr", "1a", 0.2345, 0.2729, 0.2445], ["Sr", "1a", 0.4874, 0.5349, 0.4836], ["Sr", "1a", 0.7432, 0.7678, 0.7451], ["W", "1a", 0.1028, 0.1576, 0.6115], ["W", "1a", 0.386, 0.3946, 0.8575], ["W", "1a", 0.6352, 0.6164, 0.1075], ["W", "1a", 0.8409, 0.9211, 0.3731], ["O", "1a", 0.2469, 0.7507, 0.2658], ["O", "1a", 0.2693, 0.1867, 0.7797], ["O", "1a", 0.4949, 0.0039, 0.036], ["O", "1a", 0.773, 0.7159, 0.2675], ["N", "1a", 0.0091, 0.5044, 0.5214], ["N", "1a", 0.2609, 0.7146, 0.7431], ["N", "1a", 0.4762, 0.5272, 0.0013], ["N", "1a", 0.5114, 1.0057, 0.5053], ["N", "1a", 0.7396, 0.2472, 0.2466], ["N", "1a", 0.7596, 0.2258, 0.7665], ["N", "1a", 0.9836, 0.507, 1.0007], ["N", "1a", 0.9972, 0.029, 0.4967]], "relaxed_in": "r²SCAN", "starting_structure": "a calculated one from the Open Quantum Materials Database"}, "values": {"largest_longitudinal_e_C_per_m2": 4.94, "largest_longitudinal_d_pC_per_N": 33.5, "largest_shear_d_pC_per_N": 61.9, "size_of_hydrostatic_d_pC_per_N": 20.0, "largest_longitudinal_g_mV_m_per_N": 89.5, "largest_thickness_coupling_k2_percent": 28.8, "largest_shear_thickness_coupling_k2_percent": 34.1, "largest_clamped_film_e31f_C_per_m2": 3.82, "largest_harvesting_figure_GPa": 26.7, "e_C_per_m2": {"e11": -0.27, "e12": 0.42, "e13": 0.66, "e14": -0.35, "e15": -3.76, "e16": -0.46, "e21": -1.11, "e22": 1.95, "e23": -0.44, "e24": -2.14, "e25": -0.23, "e26": -0.29, "e31": -2.08, "e32": -1.58, "e33": -3.89, "e34": 0.27, "e35": -0.04, "e36": -0.05}, "d_pC_per_N": {"d11": -3.8, "d12": 4.2, "d13": 1.3, "d14": -8.0, "d15": -55.4, "d16": -13.4, "d21": -10.6, "d22": 18.9, "d23": -0.2, "d24": -42.9, "d25": -4.6, "d26": -5.4, "d31": -1.7, "d32": -3.4, "d33": -13.2, "d34": 9.5, "d35": -2.5, "d36": -0.8}}, "ground_state": {"method": "r²SCAN", "program": "dft", "energy_above_hull_meV_per_atom": 0, "magnetic_order": "none"}, "notes_on_the_results": {"notes": ["Elastic constants, with the atoms free and no field: C₁₁ = 329, C₁₂ = 104, C₁₃ = 83.2, C₂₂ = 282, C₂₃ = 72.2, C₃₃ = 282, C₄₄ = 75.4, C₅₅ = 71.9 and C₆₆ = 105 GPa, among others.", "The longitudinal e is largest in size along (x, y, z) = (−0.64, 0.00, 0.77), at −4.94 C/m². Of that, −0.27 comes from the electrons with the atoms held, and −4.67 from the atoms' shifts.", "A plate's most nearly longitudinal thickness vibration has a coupling k² of up to 28.8%, with the plate's normal along (x, y, z) = (0.05, −0.77, 0.64). Along it, the static permittivity with the cell held is 27.0, and the stiffness against stretching is 175 GPa. A shear thickness vibration's k² is up to 34.1%, with the normal along b, which is (x, y, z) = (0.49, 0.87, 0.00). Its motion is along (x, y, z) = (0.48, −0.36, 0.80), with an e of 3.19 C/m² in size and a stiffness at zero field of 53.2 GPa. The static permittivity along that normal is 41.9.", "In a film that its substrate holds in the plane, the transverse coefficient e₃₁,f, which is the charge on its faces for a stretch in the plane, is up to 3.82 C/m² in size, with the film's normal along (x, y, z) = (0.88, 0.12, 0.47). With that normal, e₃₁,f is +3.82 C/m² for a stretch along (x, y, z) = (−0.48, 0.23, 0.84), against +1.68 for one across that. Of the +3.82, −0.26 comes from the electrons with the atoms held, and +4.08 from the atoms' shifts. The harvesting figure e₃₁,f²/ε is up to 26.7 GPa, with the normal along (x, y, z) = (0.83, 0.00, 0.56), where e₃₁,f is 3.72 C/m² in size and the film's relative permittivity is 58.5.", "In size, the largest longitudinal d is 33.5 pC/N, along (x, y, z) = (−0.06, −0.85, 0.53). The largest voltage coefficient g of a plate with electrodes on its faces, which is d over the free crystal's permittivity, both along its normal, is 89.5 mV m/N, along (x, y, z) = (0.09, −0.81, 0.59). The largest shear coefficient of any cut is 61.9 pC/N in size, with the field along (x, y, z) = (0.64, 0.77, 0.00), and the shear in a plane that contains the field. The hydrostatic coefficient, which is the polarisation that an equal pressure on all sides gives, is 20.0 pC/N in size.", "The remaining notes are on the crystal's structure and ground state.", "At its size, the gap in r²SCAN is typically 20 to 40% too narrow, by our tests, and can be under half the real one."]}, "run_times": {"this_property": ["r²SCAN DFPT Γ-point phonons, permittivity and Born charges with their ground state (20 atoms, 108 k-points, further k-points of its own for the field's response): 4.7 min on 16 vCPUs (AMD EPYC).", "r²SCAN single point with Berry-phase polarisation, 13 runs (20 atoms, 320 k-points): 41 to 75 s each on 16 vCPUs, summing to 12 min.", "Together these used 4.4 vCPU-hours."]}}